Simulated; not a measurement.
{"formula": "Hf2TiC3", "space_group": "P-3m1", "property": "orbital make-up of the electronic states", "method": {"name": "r²SCAN, with Löwdin's projections of the states", "program": "our DFT code", "known_error": "In our tests on 61 crystals, our DFT code and VASP agreed within 0.05 eV on a centre and 1 point on a share nine times in ten, but another choice of orbitals often changes a share by 10 to 60% of itself, and typically moves a centre by 0.1 eV, or by 0.3 for an early metal's d and 0.7 for a metal's p."}, "notes": ["Our DFT code projects the states on free atoms' orbitals, made orthogonal by Löwdin's method, and our own script averages over energy, so counts and shares are approximate.", "A shell's centre is the mean energy of the middle 80% of its filled states, over all its element's atoms, and its marks are the means around their 10% and 90% points. Its count includes its share of the bonds, so a formally empty shell has one too.", "Energies are from the Fermi level, and states are counted down to −17 eV. A shell may have gaps between its marks, so its centre is a mean and needn't be a level. Weight in a distant band can pull a mark far out, and the centre too.", "Densities of states are of both spins, and are converged to about 5%, except beside narrow peaks and in dips. Those at the Fermi level are averaged over about 0.1 eV, so beside a steep edge they take in its tail.", "The rest of the states lies in shells that aren't named, such as most elements' outer s, or in no orbital, as between the atoms. Most metals' empty p shells aren't projected on, so their neighbours' counts and shares take in part of that weight.", "These states are calculated without spin–orbit coupling, which would split Hf 5d."], "structure": {"cell": {"a": 3.217, "c": 7.85}, "sites": [["Hf", "2d", "1/3", "2/3", 0.3276], ["Ti", "1a", 0, 0, 0], ["C", "1b", 0, 0, 0.5], ["C", "2d", "1/3", "2/3", 0.8436]], "relaxed_in": "r²SCAN", "starting_structure": "a calculated one from the Open Quantum Materials Database"}, "values": {"filled_shells": {"Hf 5d": {"electrons_per_atom": 2.8, "centre_eV": null, "lower_mark_eV": null, "upper_mark_eV": -1.5}, "Ti 3d": {"electrons_per_atom": 2.6, "centre_eV": -2.83, "lower_mark_eV": null, "upper_mark_eV": -1.3}, "C 2p": {"electrons_per_atom": 3.3, "centre_eV": -2.89, "lower_mark_eV": -4.8, "upper_mark_eV": -1.3}}, "states_at_the_fermi_level_per_eV_per_atom": 0.13, "mean_states_per_eV_per_atom_in_ranges_from_the_fermi_level": {"−1.5 to 0 eV": 0.24, "−0.3 to 0 eV": 0.11, "0 to 0.3 eV": 0.13, "0 to 1.5 eV": 0.21}, "shares_at_the_fermi_level_percent": {"C 2p": 59, "Hf 5d": 21, "Ti 3d": 17, "the rest": 3}, "states_at_the_fermi_level_per_eV_per_atom_of_its_element": {"Hf 5d": 0.078, "Ti 3d": 0.13, "C 2p": 0.15}}, "ground_state": {"method": "r²SCAN", "program": "our DFT code", "energy_above_hull_meV_per_atom": 40, "magnetic_order": "none"}, "notes_on_the_results": {"notes": ["Part of Hf 5d lies far down, among the s bands, which pull its lower mark down to −10.5 eV, and can pull its centre too, which comes out at −3.90 eV, so neither is given as a value.", "Part of Ti 3d lies far down, among the s bands, which pull its lower mark down to −7.6 eV, so that isn't given as a value.", "Within 1.5 eV of the Fermi level the density of states, per eV and atom and averaged over about 0.1 eV, is highest (0.43) at the lower end of that range. Within 1.5 eV of the Fermi level it is lowest (0.11) at −0.20 eV."]}, "run_times": {"this_property": ["Our DFT code, r²SCAN single point with density of states (6 atoms, 845 k-points, 4,761-point k-mesh for the density of states): 9 s on 16 vCPUs (AMD EPYC)."]}}